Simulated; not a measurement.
{"material": "amorphous Ti₁₅Bi₉Si₅Te₇₁ oxide", "family": "optical oxide films and glasses", "design": {"base": "Te", "second": "Ti", "second_percent": 15, "third": "Si", "third_percent": 5, "fourth": "Bi", "fourth_percent": 9}, "nominal_atomic_percent": {"Bi": 3.05, "O": 66.16, "Si": 1.69, "Te": 24.03, "Ti": 5.08}, "method": "One cell of this glass, which learned potentials quenched from the melt and DFT then relaxed. One cell's values scatter about the glass's. Springs kept the hot anions from pairing. So fast a quench leaves more disorder than a real glass has, and the composition may really crystallise or unmix. VASP then calculated the cells in r²SCAN+rVV10 at one k-point, without spin. A cell counts as relaxed if no force is over 0.15 eV/Å. A learned potential proposes how the ions follow a strain or a field, and directions in which it slides are pinned. That can leave one cell's modulus a fifth too high. The moduli are Voigt's averages, an upper bound. Neighbours are counted within 1.32 times the cation's usual distance to its three nearest anions, and their means are over the cations. The mean bond length averages each kind of bond's median. The formation energy is from the elements' crystals and molecules, whose runs had their own cutoff and k-meshes, with no correction. The electrons' responses are plain r²SCAN's. The spectrum is of independent electrons on a finer mesh, with the empty bands raised by HSE06's shift. Tauc's line is fitted where α is 30,000 to 200,000 per cm, and no gap is given where it ends well below the cells' lowest transitions. The index is at 633 nm, from ε∞ in a finite field, with that spectrum's dispersion.", "check_against_measurements": {"summary": "Against measurements on dense films and bulk glasses of oxides and oxynitrides, this method's mean error, and its root-mean-square error in a change, were: density 1% low and 5% (45 cases); Young's modulus 18% low and 21% (29 cases); index 1% high and 3% (34 cases); dielectric constant κ 3% low and 37% (76 cases); Tauc gap 13% low and 23% (31 cases, and 1 with no value). Over amorphous materials of all sorts, they were 1% high and 2% for 50 bond lengths, and 1% high and 13% for 53 coordination numbers. No formation energy or thermal conductivity was compared.", "properties": {"density": {"bar": "met", "least_change_taken_as_resolved": "12%"}, "Young's modulus": {"bar": "missed, with an error in a change of 21% (23% among films), against a bar of 11% and 64% for predicting no change", "least_change_taken_as_resolved": "26%"}, "refractive index": {"bar": "missed, with an error in a change of 4.1% among films, against a bar of 3.5% and 19% for predicting no change", "least_change_taken_as_resolved": "7%"}, "dielectric constant κ": {"bar": "missed, with an error in a change of 37% (45% among films), against a bar of 15% and 90% for predicting no change", "least_change_taken_as_resolved": "57%"}, "Tauc gap": {"bar": "missed, with an error in a change of 23%, against a bar of 9% and 39% for predicting no change", "least_change_taken_as_resolved": "26%"}, "mean bond length": {"bar": "missed, with an error in a change of 2.7% among films, against a bar of 2% and 22% for predicting no change", "least_change_taken_as_resolved": "4%"}, "mean coordination number": {"bar": "missed, with an error in a change of 13% (15% among films), against a bar of 10% and 69% for predicting no change", "least_change_taken_as_resolved": "17%"}}}, "atoms_in_the_cell": {"Bi": 2, "O": 65, "Si": 2, "Te": 24, "Ti": 5}, "density_g_per_cm3": 5.406, "youngs_modulus_gpa": 60.776, "mean_coordination": 4.424, "mean_bond_length_angstrom": 1.969, "formation_energy_ev_per_atom": -1.569, "static_dielectric_constant": 23.493, "refractive_index": 2.195, "tauc_gap_ev": 3.606, "bulk_modulus_gpa": 39.78, "shear_modulus_gpa": 24.401, "electronic_dielectric_constant": 4.54, "hse06_gap_between_levels_at_gamma_ev": 3.707, "failures": [], "structure_from_the_learned_potential": {"cubic_cell_side_angstrom": 11.254, "positions_angstrom": {"Bi": [[6.605, 1.519, 4.929], [8.771, 4.576, 7.629]], "O": [[8.361, 7.016, 0.221], [2.135, 3.239, 7.112], [10.588, 11.166, 1.88], [4.821, 2.753, 6.053], [9.016, 1.293, 4.478], [3.142, 11.052, 4.141], [11.067, 2.666, 2.718], [10.876, 6.917, 8.334], [7.887, 6.233, 5.487], [4.078, 5.545, 10.063], [9.443, 8.802, 6.705], [1.674, 0.505, 8.68], [5.36, 5.827, 5.345], [1.298, 9.509, 10.376], [4.291, 10.323, 1.481], [1.309, 8.97, 7.614], [0.058, 4.522, 0.52], [0.426, 11.215, 4.223], [4.342, 2.235, 11.199], [6.258, 8.431, 6.217], [7.567, 9.864, 8.558], [10.524, 0.285, 10.371], [9.03, 4.581, 3.267], [9.387, 2.427, 7.551], [7.734, 6.993, 8.028], [4.283, 7.717, 2.708], [3.935, 1.932, 8.534], [3.76, 9.025, 5.698], [1.792, 2.87, 10.297], [9.601, 4.756, 9.632], [2.927, 8.036, 0.41], [2.765, 6.149, 4.041], [2.12, 0.616, 0.346], [4.141, 1.708, 2.579], [4.851, 10.234, 7.711], [6.688, 4.909, 10.814], [0.246, 1.571, 6.13], [7.199, 0.983, 6.908], [2.115, 6.693, 8.727], [10.852, 7.006, 11.031], [10.963, 4.358, 6.96], [6.349, 2.7, 1.811], [1.319, 6.728, 6.229], [8.365, 1.142, 0.642], [5.966, 7.49, 10.166], [2.232, 3.297, 1.746], [2.459, 2.479, 4.641], [9.7, 9.784, 4.09], [6.169, 5.041, 7.911], [5.671, 10.819, 5.239], [6.481, 8.77, 1.189], [8.255, 7.29, 2.913], [3.839, 10.812, 10.148], [7.463, 3.659, 5.319], [1.665, 9.929, 1.992], [4.618, 4.192, 3.505], [10.32, 7.237, 4.549], [6.711, 11.195, 2.625], [4.57, 7.082, 7.691], [7.374, 3.058, 8.96], [1.102, 7.337, 2.533], [6.235, 0.734, 9.492], [1.266, 8.817, 4.475], [0.43, 5.0, 4.026], [10.235, 8.675, 1.68]], "Si": [[5.217, 9.654, 6.208], [1.052, 7.351, 7.679]], "Te": [[5.617, 10.205, 9.458], [9.456, 10.76, 0.484], [2.295, 1.311, 3.2], [0.454, 10.381, 8.979], [9.814, 6.836, 1.552], [5.609, 4.126, 9.464], [8.017, 1.29, 8.544], [8.673, 8.177, 4.696], [2.825, 6.796, 1.868], [7.283, 5.051, 4.088], [3.826, 7.308, 9.441], [6.485, 6.762, 0.531], [5.416, 9.383, 2.651], [0.258, 2.707, 7.671], [8.851, 8.438, 8.445], [2.174, 10.085, 5.534], [10.126, 0.122, 5.387], [0.039, 5.512, 9.951], [6.44, 0.956, 1.06], [3.339, 1.799, 6.709], [10.438, 3.583, 4.19], [0.693, 2.731, 0.668], [4.32, 3.362, 1.569], [3.732, 4.812, 5.043]], "Ti": [[6.139, 6.685, 6.881], [3.037, 1.443, 10.095], [2.656, 10.132, 0.412], [0.181, 9.633, 2.863], [0.859, 6.729, 4.472]]}}, "structure_relaxed_by_dft": {"cubic_cell_side_angstrom": 11.394, "positions_angstrom": {"Bi": [[6.633, 1.533, 5.053], [8.887, 4.616, 7.756]], "O": [[8.448, 7.182, 0.247], [2.146, 3.213, 7.191], [10.675, 11.296, 1.944], [4.867, 2.671, 6.162], [9.133, 1.293, 4.541], [3.13, 11.171, 4.166], [11.192, 2.835, 2.701], [11.102, 7.032, 8.465], [7.94, 6.277, 5.575], [4.183, 5.622, 10.101], [9.565, 8.929, 6.76], [1.662, 0.484, 8.863], [5.421, 5.858, 5.412], [1.395, 9.589, 10.505], [4.308, 10.433, 1.526], [1.368, 9.107, 7.764], [0.168, 4.632, 0.493], [0.396, 11.353, 4.276], [4.377, 2.207, 11.374], [6.278, 8.525, 6.237], [7.637, 10.002, 8.565], [10.601, 0.147, 10.578], [9.174, 4.697, 3.452], [9.503, 2.463, 7.701], [7.82, 7.135, 8.04], [4.289, 7.855, 2.784], [3.92, 1.926, 8.65], [3.77, 9.173, 5.775], [1.846, 2.883, 10.467], [9.807, 4.844, 9.73], [2.976, 8.102, 0.448], [2.828, 6.234, 4.135], [2.153, 0.562, 0.316], [4.154, 1.704, 2.646], [4.887, 10.301, 7.829], [6.79, 5.038, 10.884], [0.214, 1.52, 6.282], [7.343, 1.024, 6.995], [2.233, 6.77, 8.742], [10.937, 7.105, 11.153], [11.092, 4.36, 7.026], [6.374, 2.641, 1.814], [1.313, 6.913, 6.283], [8.425, 1.094, 0.692], [6.058, 7.614, 10.286], [2.273, 3.277, 1.77], [2.44, 2.447, 4.703], [9.808, 9.886, 4.118], [6.286, 5.14, 8.01], [5.686, 10.974, 5.369], [6.474, 8.863, 1.214], [8.428, 7.477, 2.931], [3.936, 10.949, 10.282], [7.525, 3.678, 5.42], [1.646, 10.046, 1.984], [4.628, 4.23, 3.546], [10.494, 7.364, 4.568], [6.743, 11.299, 2.638], [4.689, 7.202, 7.78], [7.479, 3.125, 9.053], [1.18, 7.385, 2.579], [6.278, 0.78, 9.518], [1.306, 8.959, 4.482], [0.455, 5.095, 4.139], [10.439, 8.767, 1.686]], "Si": [[5.244, 9.767, 6.3], [1.12, 7.48, 7.772]], "Te": [[5.669, 10.393, 9.563], [9.532, 10.858, 0.561], [2.307, 1.318, 3.251], [0.505, 10.454, 9.136], [9.92, 6.962, 1.537], [5.718, 4.235, 9.554], [8.098, 1.345, 8.649], [8.841, 8.288, 4.707], [2.895, 6.889, 1.902], [7.384, 5.073, 4.206], [3.911, 7.382, 9.492], [6.568, 6.89, 0.504], [5.44, 9.494, 2.68], [0.253, 2.725, 7.761], [8.903, 8.601, 8.477], [2.19, 10.215, 5.563], [10.24, 0.132, 5.438], [0.067, 5.665, 10.049], [6.508, 0.903, 1.071], [3.356, 1.781, 6.832], [10.627, 3.667, 4.243], [0.718, 2.843, 0.676], [4.371, 3.313, 1.597], [3.785, 4.888, 5.079]], "Ti": [[6.253, 6.787, 6.917], [3.057, 1.448, 10.246], [2.692, 10.233, 0.438], [0.169, 9.8, 2.889], [0.893, 6.85, 4.516]]}}, "run_times": ["melt and quench on the learned potential PET-MAD-S 1.6 (with VASP's single points, to correct its pressure), 6 runs (98 to 103 atoms): 5,442 to 6,014 s each on 4 vCPUs (AMD EPYC).", "r²SCAN+rVV10 relaxation in VASP, 6 runs (98 to 103 atoms): 427 to 1,624 s each on 16 vCPUs (AMD EPYC, Intel Xeon).", "r²SCAN response to a field in VASP, 4 runs (98 to 103 atoms): 845 to 1,872 s each on 16 vCPUs (AMD EPYC, Intel Xeon).", "r²SCAN response to a field in VASP (again, by damped steps, as the Born charges had missed their sum rule) (100 atoms): 2,418 s on 16 vCPUs (AMD EPYC).", "r²SCAN+rVV10 force constants in VASP, 4 runs (98 to 103 atoms): 550 to 703 s each on 16 vCPUs (AMD EPYC, Intel Xeon).", "r²SCAN+rVV10 elastic constants in VASP, 6 runs (98 to 103 atoms): 772 to 1,563 s each on 16 vCPUs (AMD EPYC, Intel Xeon).", "HSE06 levels in VASP, 4 runs (98 to 103 atoms): 183 to 309 s each on 16 vCPUs (AMD EPYC, Intel Xeon).", "r²SCAN optical spectrum in VASP, 4 runs (98 to 103 atoms): 593 to 729 s each on 16 vCPUs (AMD EPYC, Intel Xeon)."]}